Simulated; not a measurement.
{"formula": "Rb2KScF6", "space_group": "I4/m", "property": "Seebeck coefficient against doping and temperature", "of": {"carriers": "electrons"}, "method": {"name": "Boltzmann equation at a constant relaxation time, on HSE06's bands with spin–orbit coupling, as our own script fitted them to its levels and r²SCAN's", "program": "The DFT code and BoltzTraP2 26.3.1", "known_error": "In our only tests with gaps over 1 eV in r²SCAN, on three oxides and TiCoSb, whose gaps reach 2.2 eV, it fell short of all 14 measured coefficients, typically by a third."}, "notes": ["BoltzTraP2 interpolated the bands from 179 k-points that symmetry leaves distinct, and misses further points near the edges by about 2 meV.", "Each mass is that of one parabolic band with as many electrons and the same conductivity or Seebeck coefficient.", "The values without an axis are for grains of all orientations side by side.", "While one sign of carrier conducts, the coefficient depends on how the relaxation time changes with energy, and not on its length. The second set of values has scattering in proportion to the density of states, which in doped crystals missed measurements by more, nearly always falling short, and sometimes had the wrong sign.", "Doping only moves the Fermi level in the static crystal's bands, which is crude at 10²¹ per cm³. Phonon drag and polarons are left out, and whether the crystal can be so doped or so heated isn't calculated.", "The remaining notes are on the crystal's structure and ground state.", "The gap of a halide in r²SCAN is typically 25 to 35% too narrow, by our tests."], "caution": "Some of these results are doubtful; see the notes after them.", "structure": {"cell": {"a": 6.298, "c": 9.151}, "sites": [["Rb", "4d", 0, 0.5, 0.25], ["K", "2a", 0, 0, 0], ["Sc", "2b", 0, 0, 0.5], ["F", "4e", 0, 0, 0.2789], ["F", "8h", 0.2239, 0.3379, 0]], "relaxed_in": "r²SCAN", "starting_structure": "a measured one from the Crystallography Open Database"}, "values": {"net_doping_per_cm3": [1e+18, 1e+19, 1e+20, 1e+21], "seebeck_coefficient_microvolt_per_K": {"300 K": [-412, -225, -61, null], "600 K": [-510, -315, -146, null], "900 K": [-578, -382, -203, null]}, "seebeck_coefficient_with_scattering_by_density_of_states_microvolt_per_K": {"300 K": [-358, -179, -36, null], "600 K": [-470, -278, -130, null], "900 K": [-557, -363, -206, null]}, "seebeck_coefficient_by_axis_microvolt_per_K": {"a": {"300 K": [-412, -224, -59, null], "600 K": [-509, -314, -145, null], "900 K": [-577, -381, -202, null]}, "c": {"300 K": [-412, -225, -65, null], "600 K": [-513, -317, -148, null], "900 K": [-581, -384, -205, null]}}, "conductivity_over_relaxation_time_1e18_per_ohm_m_s": {"300 K": [0.054, 0.53, 5.7, null], "600 K": [0.055, 0.55, 5.7, null], "900 K": [0.06, 0.6, 6.5, null]}, "conductivity_over_relaxation_time_by_axis_1e18_per_ohm_m_s": {"a": {"300 K": [0.055, 0.54, 5.8, null], "600 K": [0.056, 0.56, 5.8, null], "900 K": [0.061, 0.61, 6.5, null]}, "c": {"300 K": [0.051, 0.5, 5.5, null], "600 K": [0.053, 0.53, 5.6, null], "900 K": [0.058, 0.58, 6.3, null]}}, "fermi_level_above_the_conduction_band_bottom_eV": {"300 K": [-0.06, 0.01, 0.15, null], "600 K": [-0.17, -0.05, 0.13, null], "900 K": [-0.3, -0.12, 0.11, null]}, "conductivity_mass_in_electron_masses": {"300 K": [0.53, 0.53, 0.49, null], "600 K": [0.51, 0.51, 0.49, null], "900 K": [0.47, 0.47, 0.44, null]}, "seebeck_mass_in_electron_masses": {"300 K": [0.53, 0.55, 0.45, null], "600 K": [0.57, 0.57, 0.63, null], "900 K": [0.64, 0.65, 0.71, null]}, "highest_power_factor_over_relaxation_time_1e10_W_per_m_K2_s": {"300 K": 13, "600 K": 27, "900 K": 39}, "doping_at_that_power_factor_per_cm3": {"300 K": 3e+20, "600 K": 3e+20, "900 K": 3e+20}, "seebeck_coefficient_at_that_power_factor_microvolt_per_K": {"300 K": -74, "600 K": -107, "900 K": -129}, "with_a_coefficient_of_at_least_100_microvolt_per_K": {"highest_power_factor_over_relaxation_time_1e10_W_per_m_K2_s": {"300 K": 3.6}, "doping_at_that_power_factor_per_cm3": {"300 K": 4e+19}, "seebeck_coefficient_at_that_power_factor_microvolt_per_K": {"300 K": -128}}, "gap_of_these_bands_eV": 8.82}, "ground_state": {"method": "r²SCAN", "program": "dft", "energy_above_hull_meV_per_atom": 0, "magnetic_order": "none"}, "notes_on_the_results": {"notes": ["The bands are r²SCAN's, corrected by a fit to HSE06's own levels at 47 k-points. Near the edges the fit misses a point that is left out of it by about 6 meV, on average.", "The bands have a gap of 8.82 eV, against a gap of 7.55 eV in r²SCAN with spin–orbit coupling.", "Within 0.3 eV of their bottom, the conduction bands have minima at Γ (one valley).", "A null Seebeck coefficient at one doping is where the Fermi level would lie over 0.5 eV beyond the gap, which wasn't calculated.", "The highest power factor is sought among the dopings of 10¹⁷ to 10²¹ per cm³ that give the coefficient the carriers' own sign, and leave the Fermi level within 0.5 eV of the gap. At 300 K its coefficient is under 100 μV/K in size, so the carriers' own conduction of heat would leave a poor thermoelectric."]}, "run_times": {"this_property": ["r²SCAN+SOC single point with band energies, 7 runs (10 atoms, 4×4×4 k-mesh): from 8 s (bands at 6 k-points) to 15 s (bands at 63 k-points) on 16 vCPUs (AMD EPYC), summing to 76 s.", "Gaussian-process model of a hybrid's correction to the bands, 3 runs: 1 to 2 s each on 4 vCPUs, summing to 4 s.", "HSE06+SOC single point with band energies, 2 runs (10 atoms, 3×3×3 k-mesh, light settings): 49 s (bands at 18 k-points) and 70 s (bands at 23 k-points) on 16 vCPUs (AMD EPYC).", "BoltzTraP2, band interpolation and Boltzmann transport (10 atoms, 16 bands, 179 irreducible k-points): 17 s on 4 vCPUs (AMD EPYC).", "BoltzTraP2, band interpolation and search for valleys (10 atoms, 16 bands, 179 irreducible k-points): 10 s on 4 vCPUs (AMD EPYC).", "Together these used 54 vCPU-minutes."]}}